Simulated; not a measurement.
{"formula": "PuP2S6", "space_group": "P4_2/m", "property": "altermagnetism and spin splitting", "method": {"name": "r²SCAN+rVV10", "program": "dft", "known_error": "Its classing of a given order agreed with a second analysis for all 137 antiferromagnets in our tests, so it is as sure as the calculated order and structure."}, "notes": ["These values belong to the calculated collinear order, which may well not be the real one, and another order would have others.", "The values leave out spin–orbit coupling.", "The remaining notes are on the crystal's structure and ground state.", "A partly filled 5f shell has several states in r²SCAN, and a calculation can end in one that is up to 0.1 eV per atom above the lowest, with another gap and another ranking of the magnetic orders.", "The moments on plutonium are the spins alone, without the orbital moment, which opposes the spin and is usually as large or larger. The real moments on plutonium, and their order, may be quite different, or they may vanish. With five 5f electrons plutonium's real moment is about 1 μB at most, and with six it is zero, so a larger spin here doesn't mean a larger real moment.", "r²SCAN puts the filled 5f levels of plutonium too high and the empty ones too low, so the real gap may be much wider than r²SCAN's.", "r²SCAN+rVV10 can choose the wrong magnetic order, or give one to a crystal that really has none."], "caution": "The crystal's structure or ground state is in some doubt; see the notes after the results.", "structure": {"cell": {"a": 6.832, "c": 9.743}, "sites": [["Pu", "2e", 0, 0, 0.25], ["P", "4j", 0.0602, 0.3476, 0], ["S", "4j", 0.1808, 0.8276, 0], ["S", "8k", 0.2186, 0.3177, 0.1725]], "relaxed_in": "r²SCAN+rVV10", "starting_structure": "a guess, made by putting other elements into another crystal's structure, and relaxing or resizing it with learned potentials"}, "values": {"is_altermagnet": false, "largest_spin_moment_within_a_sphere_μB": 4.12}, "ground_state": {"method": "r²SCAN+rVV10", "program": "dft", "energy_above_hull_meV_per_atom": 0, "magnetic_order": "antiferromagnetic"}, "notes_on_the_results": {"notes": ["In the calculated order, spins are opposed in half of the Pu–Pu pairs at 4.87 Å and in none at 6.83 Å. The real crystal's pattern can be another.", "It isn't an altermagnet, since a translation takes one spin's atoms to the other's, which makes the two spins' bands the same at every k-point. None of the orders that were searched is one.", "The remaining notes are on the crystal's structure and ground state.", "In its magnetic order, a distortion strains the crystal by up to 1.5% and shifts atoms by up to 0.04 Å, which is averaged out in the structure that is given."]}}